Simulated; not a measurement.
{"formula": "LiYO2", "space_group": "P2_1/c", "property": "large polarons", "method": {"name": "r²SCAN, by Fröhlich's model and Feynman's solution of it, from the band masses, the Born charges and the vibrations at Γ", "program": "dft", "known_error": "In our tests on six simple semiconductors and halides, the electrons' coupling lay within 20% of the value that follows from measurements in five (listed by Devreese, arXiv:cond-mat/0004497) and was half of it in CuCl (whose measured phonon we took from memory), and holes, edges of d or f bands and compounds of Pb, Bi or Po weren't tested."}, "notes": ["Masses are in electron masses, at the polar phonons' energy from each band edge, and α is the Fröhlich coupling. The model leaves out short-range forces, which can trap a carrier whatever its α.", "Here k is in the reciprocal vectors of the cell that is given.", "The remaining notes are on the crystal's structure and ground state.", "A real form can lie above another if it is made at high pressure or temperature. DFT can also misrank two forms, as r²SCAN puts rutile above anatase, and hcp Co above bcc.", "The gap in r²SCAN is typically 20 to 30% too narrow, by our tests."], "caution": "Some of these results are doubtful; see the notes after them.", "values": {"electron_frohlich_coupling": 2.0, "electron_polaron_binding_meV": 151, "electron_polaron_mass_m_e": 0.73, "hole_frohlich_coupling": null, "hole_polaron_binding_meV": null, "hole_polaron_mass_m_e": null, "mean_longitudinal_polar_phonon_meV": 73}, "structure": {"cell": {"a": 6.2, "b": 6.099, "c": 6.31, "beta": 119.65}, "sites": [["Li", "4e", 0.203, 0.1596, 0.4259], ["Y", "4e", 0.2693, 0.6321, 0.5254], ["O", "4e", 0.0487, 0.6063, 0.7371], ["O", "4e", 0.4839, 0.1772, 0.1458]], "relaxed_in": "r²SCAN", "starting_structure": "a calculated one from the Materials Project"}, "ground_state": {"method": "r²SCAN", "program": "dft", "energy_above_hull_meV_per_atom": 15, "magnetic_order": "none"}, "notes_on_the_results": {"notes": ["ε∞ is 3.46 and ε₀ is 12.1, and 1/ε∞ − 1/ε₀, as a mean over directions, is 0.206. The longitudinal polar modes that screen most lie between 51 and 87 meV.", "Electrons, at Γ: the conductivity mass is 0.50, and α uses ⟨√m⟩² = 0.50. Summed over the polar modes, α is 2.00, and with a mean phonon of 74 meV the length √(ħ/2mω) is 10.2 Å. The polaron is bound by 151 meV, and its mass is 0.73.", "Holes, at a point near k = (0.24, 0, −0.3): the conductivity mass is 1.9, and α uses ⟨√m⟩² = 2.5. Summed over the polar modes, α is 4.56, and with a mean phonon of 72 meV the length √(ħ/2mω) is 4.6 Å. The polaron is bound by 353 meV, and its mass is 14. With the band's anisotropy, the coupling is taken to add to the polaron's mass as α = 6.11 would in a round band. By direction and band, the masses run from about 1.1 to 14 or more, so one mass stands for them only roughly. The polaron's mass is unsure, since at so strong a coupling it rises steeply with any error in α, and the carrier may trap itself. None of these numbers for the holes counts as a value, since in r²SCAN another valley at a point near k = (0.48, 0.46, 0.04), or a flat stretch of the band, lies within 0.05 eV of their edge, and the model leaves that out.", "The remaining notes are on the crystal's structure and ground state.", "The crystal lies 15 meV per atom above another structure of this formula, one built by analogy with a form of LiDyO₂, in space group Pnma."]}, "run_times": {"this_property": ["r²SCAN DFPT Γ-point phonons, permittivity and Born charges with their ground state (16 atoms, 48 k-points, further k-points of its own for the field's response): 25 s on 16 vCPUs (AMD EPYC).", "r²SCAN single point with band energies, 2 runs (16 atoms, 48 k-points): 8 s (bands at 105 k-points) and 9 s (bands at 196 k-points) on 16 vCPUs (AMD EPYC).", "r²SCAN single point with band energies, 2 runs (16 atoms, 48 k-points): 10 s (bands at 19 k-points) and 10 s (bands at 9 k-points) on 4 vCPUs (AMD EPYC).", "Together these used 13 vCPU-minutes."]}}